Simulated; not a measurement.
{"formula": "YAuSn", "space_group": "P6_3mc", "property": "electric field gradients and quadrupole couplings", "method": {"name": "r²SCAN", "program": "dft", "known_error": "These runs use's own PAW data, which differ from the ground state's."}, "notes": ["The gradients are for atoms at rest. Vzz is the tensor's principal value of largest size. A coupling is the size of eQVzz/h, for the isotope's tabulated quadrupole moment Q (Stone, IAEA, INDC(NDS)-0833, 2021).", "Spin–orbit coupling is left out, which can move the gradients at and beside Au and Sn. In our tests it moved some heavy elements' by next to nothing, and Bi's in Bi₂Se₃ by over half.", "The remaining notes are on the crystal's structure and ground state.", "A real form can lie above another if it is made at high pressure or temperature. DFT can also misrank two forms, as r²SCAN puts rutile above anatase, and hcp Co above bcc."], "caution": "Some of these results are doubtful; see the notes after them.", "values": {"sites": {"Y": {"Vzz_1e21_V_per_m2": 0.29, "asymmetry": 0.0}, "Au": {"Vzz_1e21_V_per_m2": 3.89, "asymmetry": 0.0, "Vzz_axis": "along c (towards a neighbouring Sn)", "isotope": "197Au", "quadrupole_coupling_size_MHz": 51.5, "highest_NQR_line_MHz": 25.8}, "Sn": {"Vzz_1e21_V_per_m2": 9.31, "asymmetry": 0.0}}}, "structure": {"cell": {"a": 4.669, "c": 7.481}, "sites": [["Y", "2a", 0, 0, 0], ["Au", "2b", "1/3", "2/3", 0.1711], ["Sn", "2b", "1/3", "2/3", 0.775]], "relaxed_in": "r²SCAN", "starting_structure": "a measured one from the Crystallography Open Database"}, "ground_state": {"method": "r²SCAN", "program": "dft", "energy_above_hull_meV_per_atom": 51, "magnetic_order": "none"}, "notes_on_the_results": {"notes": ["By Löwdin's projections in the DFT code, Au's d orbitals hold 9.59 electrons, and dxy + dx²−y² − (dxz + dyz)/2 − dz² is −0.06, with z along the axis of Vzz. These counts move charge from anions to cations, so they compare only between sites with like neighbours, and to about 0.03 electron. A positive imbalance makes Vzz more positive, but uneven p orbitals, which aren't counted, often outweigh it.", "The gradient at Au is less sure than the known error says. Those of linear gold(I) were 11 to 38% too small, and those of square-planar gold(III) up to 1.9 mm/s off, most of all where the measured one is near zero.", "At Y and Sn, a coarser mesh of k-points may change the gradient by up to a quarter, or by 0.04 × 10²¹ V/m² where it is small.", "The remaining notes are on the crystal's structure and ground state.", "The crystal lies 51 meV per atom above another structure of this formula, one built by analogy with a form of HoAuSn, in space group F-43m."]}, "run_times": {"this_property": ["r²SCAN single point with electric field gradients (6 atoms, 3,300 k-points): 82 s on 4 vCPUs (Intel Xeon).", "r²SCAN single point with electric field gradients on a coarser k-mesh as a check (6 atoms, 1,764 k-points): 27 s on 4 vCPUs (Intel Xeon).", "r²SCAN single point (6 atoms, 847 k-points): 28 s on 4 vCPUs (AMD EPYC).", "Together these used 9.1 vCPU-minutes."]}}